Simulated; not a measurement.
{"step": "OH* → H* + O*", "face": "TaSi₂(10-12)", "about": "Part of a network of reactions for the thermal atomic layer deposition of TaSi2 on itself. The slab was cut from the crystal at rev-vdW-DF2's lattice (a = 4.800, c = 6.586 Å), and is 7.6 Å thick, with its lowest 52% of atoms held and Si outermost. In rev-vdW-DF2 it had the lowest surface energy of 24 endings of 6 low-index faces that aren't polar, each in its smallest cell, at chemical potentials midway between those of the film's equilibria with its two neighbouring solids. In rev-vdW-DF2's tests of this slab with Cl, CO and an adatom, a finer k-mesh than the energies' moved an energy of adsorption by up to 0.009 eV (0.6%), a wider cell (where the site was the same) by 0.01 eV (0.7%), and more held layers by 0.06 eV (3.8%), where the percentages are of those energies' mean size.", "method": "Plane-wave PAW DFT in our DFT code. rev-vdW-DF2 made the structures and vibrations, from starts that learned potentials proposed, and r²SCAN+rVV10, optB88-vdW and RPBE are single points on those structures. optB88-vdW is close kin to rev-vdW-DF2, so their agreement shows little, and RPBE has no dispersion, so it binds large fragments too weakly. A star marks what is adsorbed. Each fragment is alone in its cell on a clean face, where a film that grows is crowded and rough. Energies are electronic, with no zero-point energy unless they say so. The slab is Ta27Si60, with its lowest 45 atoms held, in a cell of 1.53 nm² by 22.5 Å, with a dipole correction. Its k-mesh is 2×2 shifted for structures and 3×3 shifted for energies, which are extrapolated from a Gaussian smearing of 0.2 eV. Each energy had a search for lower electronic states. rev-vdW-DF2's also tested for a magnet, and the other methods have spin only where it found one. Wavenumbers are with the slab held still, so by the reduced mass the stretch of a bond to one of its atoms is too low, by up to about half where that atom is much the lighter. Reactants and products are each at their lowest found, and apart, from runs that aren't among those timed here. Atoms count as bonded within 1.22 times the sum of their covalent radii plus 0.1 Å, and hollows of different stacking aren't told apart.", "search": "The learned potential PET-MAD began 18 scans and 40 guesses with the bonds half made, and refined the lowest, which it also tried at 24 other places. Another learned potential climbed from 32 copies of the lowest tops. DFT tried 4 of the lowest paths, and a lower one may exist. Moves between sites and conformers are taken to be faster than the step. One calculator jumped between all these structures, which is the likely cause of any warning on its trajectory's energy.", "known_errors": ["Against 15 barriers of small molecules on Ru, Rh, Ir and NiAl, derived from measurements (three are those of functionals that match molecular beams, one of them RPBE), the mean absolute error was 0.41 eV (46% of the mean size) in rev-vdW-DF2, 0.50 (55%) in r²SCAN+rVV10, 0.35 (39%) in optB88-vdW and 0.16 (18%) in RPBE. On average rev-vdW-DF2 put the 7 from the gas 0.56 eV (77%) too low, the 5 splittings on the surface 0.29 eV (31%) too low and the 3 recombinations 0.28 eV (22%) too high. In rev-vdW-DF2, 29 differences between them of over 0.2 eV (0.87 on average) were 58% off, and 86% had the right sign. So rev-vdW-DF2 missed our pass mark (0.2 eV and 25%, with differences under 50% off and 85% right in sign). RPBE met it. Trends between faces are barely tested. No measured case had a halogen, a precursor or a large ligand, or was on Mo or a silicide.", "A random 162 steps were searched again on PET-MAD alone, about three times as hard and from another seed. In rev-vdW-DF2 its top was over 0.1 eV lower (about 14% of a typical barrier) in 24, and that much higher in 11. Only 10 of the lower ones were converged saddles that lead to the products, and those were at most 0.5 eV lower.", "As a test of the program alone, VASP made r²SCAN+rVV10 single points on the same structures for 1099 steps of smaller fragments without spin. Its barriers differed from our DFT code's by a mean 0.004 eV (0.6% of their mean size), and by at most 0.03."], "outcome": "The top is a saddle that was converged on DFT's forces, with a negative curvature along its mode. DFT relaxations from its two sides gave the structures before and after it. Those could stop at 0.05 eV/Å, so either may be a shelf and no true minimum.", "top_above_the_reactants_eV": {"rev-vdW-DF2": 0.78, "r²SCAN+rVV10": 0.93, "optB88-vdW": 0.8, "RPBE": 0.85, "range": "0.15 eV, 18% of their mean size (0.15 eV without RPBE)"}, "reaction_energy_eV": {"rev-vdW-DF2": -0.73, "r²SCAN+rVV10": -0.7, "optB88-vdW": -0.82, "RPBE": -0.55, "range": "0.27 eV, 39% of their mean size (0.12 eV without RPBE)", "signs": "agree"}, "rates": {"about": "By transition-state theory, at kT/h over the highest in free energy of the top and the two sides, with no tunnelling, diffusion or count of equivalent paths. Where two fragments meet, a constant is per site, and is to be multiplied by both coverages. The adsorbate's atoms vibrate harmonically on a rigid slab, with imaginary modes and those under 50 cm⁻¹ raised to that, which understates the entropy of what is loosely bound.", "°C": [200, 300, 400], "forward": {"rev-vdW-DF2_zero_point_change_to_the_top_eV": -0.2, "rev-vdW-DF2_prefactor_over_the_top_at_300_°C_per_s": "6.5e+12", "log10_rate_constant_per_s": {"rev-vdW-DF2": [6.6, 7.7, 8.5], "r²SCAN+rVV10": [5.0, 6.4, 7.4], "optB88-vdW": [6.4, 7.5, 8.4], "RPBE": [5.9, 7.1, 8.0], "range": [1.6, 1.3, 1.1], "range_without_RPBE": [1.6, 1.3, 1.1]}}, "backward": {"rev-vdW-DF2_zero_point_change_to_the_top_eV": -0.09, "rev-vdW-DF2_prefactor_over_the_top_at_300_°C_per_s": "1.3e+13", "log10_rate_constant_per_s": {"rev-vdW-DF2": [-2.2, 0.6, 2.5], "r²SCAN+rVV10": [-3.4, -0.5, 1.6], "optB88-vdW": [-3.3, -0.4, 1.7], "RPBE": [-0.9, 1.6, 3.4], "range": [2.5, 2.1, 1.8], "range_without_RPBE": [1.2, 1.1, 0.9]}}}, "in_rev-vdW-DF2": {"apart": {"OH*": "O to 1 Si and 1 Ta", "H*": "H to 1 Si and 1 Ta", "O*": "O to 1 Si and 2 Ta"}, "along_the_path": {"before": {"eV_against_the_top_on_the_structures_mesh": -0.74, "parting_O1–H2_Å": 0.98, "bonded": "O to 1 Si and 1 Ta"}, "top": {"eV_against_the_top_on_the_structures_mesh": 0.0, "parting_O1–H2_Å": 1.4, "bonded": "O to 1 Si and 1 Ta"}, "after": {"eV_against_the_top_on_the_structures_mesh": -0.79, "parting_O1–H2_Å": 2.82, "bonded": "O to 1 Si and 1 Ta; H to 1 Si and 1 Ta"}}, "at_the_top": {"bonds_to_the_slab_Å": {"O1–Si(s)": [1.71], "O1–Ta(s)": [2.17]}, "bader_charge_e": -1.27, "bader_charges_e": {"O1": -1.34, "H2": 0.08}, "work_function_eV": {"clean": 4.94, "with_it": 4.97}, "d_band_centre_of_the_bonded_atoms_when_clean_eV": 0.61, "largest_move_of_a_slab_atom_Å": 0.14, "wavenumbers_cm-1": "1384i 272 353 477 595 970", "structure_Å": "O1 0.00 0.00 0.47; H2 -1.26 0.43 0.01; Ta(s) 0.07 -1.44 -1.16; Si(s) 0.97 1.11 -0.39"}}, "notes_on_the_results": {"doubts": ["O* moves an atom of the slab by 0.77 Å, so it doesn't simply lie on the face as that was cut."]}, "run_times": ["a search for a fragment's poses with the learned potential PET-MAD (89 atoms): 99 s on 16 vCPUs (AMD EPYC).", "a search for a step's saddles with the learned potential PET-MAD (89 atoms): 621 s on 16 vCPUs (Intel Xeon).", "rev-vdW-DF2 search for a saddle and its ends in our DFT code, with the learned potential PET-MAD choosing the steps, 2 runs (89 atoms): 479 to 955 s each on 16 vCPUs (AMD EPYC).", "rev-vdW-DF2 relaxation of a slab in our DFT code (87 atoms): 36 s on 16 vCPUs (AMD EPYC).", "rev-vdW-DF2 single point on a slab in our DFT code, with a search for lower electronic states, 3 runs (87 to 89 atoms): 24 to 297 s each on 16 vCPUs (AMD EPYC).", "r²SCAN+rVV10 single point on a slab in our DFT code, with a search for lower electronic states, 2 runs (87 to 89 atoms): 109 to 246 s each on 16 vCPUs (AMD EPYC, Intel Xeon).", "optB88-vdW single point on a slab in our DFT code, with a search for lower electronic states, 2 runs (87 to 89 atoms): 45 to 128 s each on 16 vCPUs (AMD EPYC, Intel Xeon).", "RPBE single point on a slab in our DFT code, with a search for lower electronic states, 2 runs (87 to 89 atoms): 39 to 42 s each on 16 vCPUs (AMD EPYC).", "searches for saddles and their ends with a learned potential, and not DFT (89 atoms): 4 s on one shared H100.", "rev-vdW-DF2 force constants of an adsorbate by finite differences in our DFT code (89 atoms): 213 s on 16 vCPUs (AMD EPYC)."]}